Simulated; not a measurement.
{"film": "amorphous In–Ga–Zn oxide (In:Ga:Zn = 4:2:3)", "defect": "an oxygen vacancy", "method": "Plane-wave PAW DFT in VASP 6.6.1, with the potentials In_d, Ga_d_GW, Zn, O and H, at 450 eV, in a periodic amorphous cell of about 72 metal atoms, made self-consistent at the one k-point (¼, ¼, ¼). Each run begins with a rough one in PBEsol, which in a charged cell gives a BRMIX warning, as it starts from neutral atoms. Every run is a single point at a structure that r²SCAN relaxed in our DFT code, in a cell that a learned potential had quenched. A defect's structure is a minimum from a search about one site. It needn't be the lowest there, nor its charge the stable one. The cell has one defect for about 100 O, and a uniform background cancels any charge. Its O are matched to the perfect film's by the least movement, which also names any vacant site, and a distance from the defect is from the nearest of that site and its H. r²SCAN and LAK are meta-GGAs, and HSE06 is a screened hybrid. A shift is a core electron's binding energy, as XPS sees it, less its element's mean in the perfect cell. An initial-state shift has no hole, and is that of the depth of r²SCAN's 1s level, for the metals too. A shift with the hole comes from the cost in total energy of taking an electron from one atom's O 1s, In 3d, Ga 2p or Zn 2p shell and out of the cell, while the valence electrons relax, without spin, and the atoms and the other core electrons are held. That cost less the 1s level's depth is set against its mean over eight O, or two atoms of that metal, drawn at random from the perfect cell, and the difference is added to the initial-state shift. A defect's cell is aligned with the perfect one on the levels of the half of the atoms that lie furthest from the defect. The atoms described are any hydroxyl's O, the nearest metal to any H on metal and, where electrons are trapped, the nearby metal or pair of metals whose spheres gain most s electrons in r²SCAN. Beside an H, those must also match the metals that hold the electrons in our DFT code. If that leaves no O or no metal, the most changed one is added, which is that within 4 Å whose 1s level the defect moves most, up or down. In, Ga and Zn count as bonded to O within 2.65, 2.35 and 2.5 Å, and to H within 2.45, 2.2 and 2.25, and H to O within 1.3.", "film's_making": "The film is modelled by 6 cubic, periodic and stoichiometric cells of 168 atoms, with no surface and no hydrogen of their own. A learned potential cooled each from a melt, at 10 K/ps from 1,900 to 700 K, at no pressure. 2 more of this film's cells were dropped for beginning to crystallise. r²SCAN relaxed the cells to zero pressure, though a cube keeps a shear stress of about 1 GPa, and aged them: it put a vacancy (neutral, and +2) or a proton at each O, or a hydride beside each metal atom, relaxed, undid that and relaxed again, and kept any form that was over 0.04 eV lower with no O–O or metal–metal bond. A wider search can still find lower ones. A sputtered or ALD film isn't made so, and its structure may differ.", "known_errors": "An initial-state shift can have the wrong sign beside a defect: in our first 450 or so defects, r²SCAN's hole added 0.4 to 1.0 eV at a hydroxyl, and took 0.3 to 1.0 eV from a metal with trapped electrons, 0.2 ± 0.1 from a hydride's metal and 0.1 ± 0.2 from an O beside a vacancy. Beside a charged defect that was alone, with no free carriers, the shifts would be roughly 0.2 eV higher for each positive charge and lower for each negative one, which can be 100% of them, and that isn't added. The few drawn atoms leave the zero of the shifts with a hole unsure by about 0.04 eV, or 8% of a shift of 0.5 eV. In five defects' cells, a cutoff of 600 eV or four k-points moved r²SCAN's shifts by at most 0.01 eV, or 2% of their mean size. Between gases, such shifts were within about 5% of those of PySCF with all electrons, though each metal had only two or three gases. No larger cell was tried, and no second code has repeated a film.", "lab_check": "Against hydroxyls' measured O 1s shifts in eight crystalline hydroxides and oxyhydroxides, r²SCAN's were 14% (0.16 eV) off on average, mostly too small, which passes our bar of 25%. LAK's and HSE06's were 12% off. In amorphous InGaZnO₄, ZnGa₂O₄ and ZnAl₂O₄, seven separations of O 1s from a metal's line, less the same in that metal's own oxide, were 92% (0.23 eV) off in r²SCAN, which misses that bar, though the sources themselves scatter by 0.1 to 0.3 eV. The shifts of metal–metal bonds in GaSe and InSe had the right sign and were 33% too small, but are too few for a test. No shift at a vacancy or a hydride was checked.", "series": "XPS shifts: oxygen vacancies in amorphous In–Ga–Zn oxide (In:Ga:Zn = 4:2:3)", "cell": {"name": "cell 6, site 97", "atoms_with_no_defect": "In32 Ga16 Zn24 O96", "side_Å": 13.03, "film's_density_g/cm³": 6.04}, "charge": "0", "metals_about_the_vacant_site_in_the_perfect_film": "InGaZn", "atoms_within_4_Å_of_the_defect_or_described_below,_by_their_numbers_in_this_cell,_xyz_in_Å": "the vacant site: 0.00 0.00 0.00; In 20: 0.31 -0.44 -1.25; Zn 50: 1.28 1.19 0.63; Zn 52: -1.45 2.31 0.03; O 119: -0.06 2.31 1.58; O 107: 0.03 -2.70 -0.93; O 78: -1.47 -0.83 2.40; O 117: -0.29 2.65 -1.53; Ga 35: -2.84 -0.49 1.20; O 148: 2.68 -0.48 -1.57; O 149: -2.83 -1.34 -0.38; O 155: 2.05 -2.07 1.24; O 154: -2.20 0.70 -2.25; O 132: -2.61 1.37 1.36; In 29: -1.14 1.21 3.01; O 123: -0.05 -1.05 -3.28; Ga 33: 0.82 -3.30 0.65; O 94: 3.03 0.95 1.46; O 89: 2.26 2.62 -0.64; In 21: 3.67 -1.34 0.21; In 6: -2.10 -3.28 -0.68", "about_this_form": ["In r²SCAN this form's highest filled level lies 0.3 to 0.7 eV under the conduction edge. "], "atoms": [{"line": "O 1s of atom 117", "is": "the most changed O within 4 Å", "neighbours_(and_how_many_O_each_metal_has)": "Ga at 1.87 Å (5 O), Zn at 1.97 Å (4 O), In at 2.11 Å (6 O)", "from_the_defect_Å": 3.07, "in_the_perfect_film": "Ga at 1.97 Å (5 O), Zn at 2.06 Å (5 O), In at 2.17 Å (6 O), In at 2.20 Å (5 O)", "moved_from_there_Å": 0.21, "initial-state_shift_in_r²SCAN_eV": -0.77, "of_which_the_change_from_the_perfect_film_eV": -0.69, "shift_with_the_hole_eV": {"r²SCAN": -0.91, "LAK": -0.96, "HSE06": -0.98}}, {"line": "In 3d of atom 20", "is": "a metal with a share of the trapped electrons", "neighbours": "O at 2.15, 2.29 and 2.39 Å; nearest metal Zn at 2.67 Å", "from_the_defect_Å": 1.36, "in_the_perfect_film": "O at 2.10, 2.11, 2.20, 2.21 and 2.30 Å; nearest metal Zn at 3.14 Å", "moved_from_there_Å": 1.15, "s_electrons_gained_in_r²SCAN": 0.26, "initial-state_shift_in_r²SCAN_eV": 0.33, "of_which_the_change_from_the_perfect_film_eV": -0.04, "shift_with_the_hole_eV": {"r²SCAN": -0.23, "LAK": -0.23, "HSE06": -0.3}}], "other_atoms_within_4_Å": {"columns": "the atom (and its neighbours), its distance from the defect in Å, its initial-state shift in r²SCAN, and the change in that from the perfect film, in eV", "rows": ["Zn 50 (3 O, was 4 O) 1.86 0.51 0.15", "Zn 52 (4 O, was 5 O) 2.73 0.03 -0.18", "O 119 (In2Zn2) 2.80 0.03 -0.12", "O 107 (In3Ga, was In2Ga) 2.85 0.44 0.23", "O 78 (InGa2) 2.94 0.24 0.25", "Ga 35 (4 O) 3.12 0.07 -0.06", "O 148 (In4) 3.14 0.17 -0.16", "O 149 (In2Ga, was InGaZn) 3.16 0.07 -0.18", "O 155 (InGaZn) 3.17 -0.33 -0.21", "O 154 (In2Zn) 3.22 -0.61 -0.43", "O 132 (InGaZn2) 3.24 0.28 -0.08", "In 29 (5 O) 3.44 0.12 -0.08", "O 123 (In2Zn2) 3.44 0.05 -0.28", "Ga 33 (4 O) 3.46 0.04 -0.05", "O 94 (InZn2, was In2Zn2) 3.50 -0.29 -0.34", "O 89 (In2GaZn) 3.52 0.15 0.01", "In 21 (5 O, was 6 O) 3.91 -0.13 -0.13", "In 6 (5 O) 3.95 -0.24 0.02"]}, "initial-state_shifts_in_r²SCAN_of_the_cell's_95_O": {"mean_change_from_the_perfect_film_of_the_12_within_4_Å_eV": -0.17, "greatest_eV": {"here": 0.8, "at_the_same_sites_in_the_perfect_film": 0.78}, "number_over_+0.8_eV": {"here": 1, "at_the_same_sites_in_the_perfect_film": 0}}, "mean_seconds_for_one_hole_on_16_vCPUs,_with_the_last_two_starting_from_r²SCAN's_orbitals": {"the start in PBEsol": 224, "r²SCAN": 350, "LAK": 452, "HSE06": 2604}, "run_times": ["r²SCAN ground state, with core levels and field gradients, in VASP, 2 runs (167 to 168 atoms): 496 to 711 s each on 16 vCPUs (AMD EPYC).", "single points with a core hole in r²SCAN, then LAK, then HSE06, in VASP, 2 runs (167 atoms): 3,127 to 4,136 s each on 16 vCPUs (AMD EPYC, Intel Xeon).", "LAK ground state, with core levels and field gradients, in VASP (167 atoms): 1,006 s on 16 vCPUs (AMD EPYC).", "HSE06 ground state, with core levels and field gradients, in VASP (167 atoms): 3,115 s on 16 vCPUs (AMD EPYC)."]}